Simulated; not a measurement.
{"formula": "K3Ho2YO6", "space_group": "C2/m", "property": "relaxed structure and formation energy", "method": {"name": "r²SCAN", "program": "our DFT code", "known_error": "On compounds of trivalent lanthanides with 4f in the core in our tests, it missed measured volumes by 1.5% and five formation enthalpies by 0.1 eV per atom on average. Its competing phases and elements may have used any of our builds. Put on one zero, their energies agreed within 0.13 meV per atom in nine of ten, but about one magnetic run in fifty ended in another state."}, "notes": ["A learned potential took the relaxation's first steps, and DFT finished it. No distortion of lower symmetry was looked for, except any that an order of spins or orbitals brings, so the crystal may be unstable against one.", "The hull is built from a list of measured and predicted phases of these elements, in the same method. Most of those were relaxed by a learned potential and then loosely by DFT, which in a few left the potential's cell as it was.", "A label such as K1 counts that element's sites, in the structure's order.", "Our list of phases has no other structure of this formula, so none was compared.", "Ho is calculated as trivalent, with its 4f electrons held in the core, so their moment and levels are left out. Its PAW file is pslibrary's, regenerated with an added f projector that was set by agreement with VASP.", "Holding 4f in the core leaves false steps in formation energy from one lanthanide to the next. In our tests against measurement, and relative to La₂O₃, the sesquioxides in plain r²SCAN are bound too weakly by 0.4 eV for each Pr, 0.25 for Nd and 0.1 for Sm, and too strongly by up to 0.1 for Tb to Er and 0.2 for Tm. Gd's and Lu's, with 4f in the valence, are 0.15 and 0.2 too weak on that scale. The steps are smaller in alloys. The energy above the hull mostly cancels these steps. A frozen 4f shell overstates the lanthanides' contraction. In our r²SCAN tests against measured cells, insulators' volumes were typically 2% too large with Pr or Nd and 1 to 2% too small with Dy to Tm, against 0.5% too large with Y, La or Lu.", "The gap in r²SCAN is usually too narrow, but the 4f levels that are left out, above all Pr's and Tb's, can really lie inside a wide gap, and make the real one narrower still."], "structure": {"cell": {"a": 5.956, "b": 10.316, "c": 6.5, "beta": 107.78}, "sites": [["K", "2a", 0, 0, 0], ["K", "4g", 0, 0.3331, 0], ["Ho", "4h", 0, 0.1667, 0.5], ["Y", "2d", 0, 0.5, 0.5], ["O", "4i", 0.2269, 0, 0.6857], ["O", "8j", 0.2294, 0.3325, 0.6856]], "relaxed_in": "r²SCAN", "before_relaxation": {"source": "a calculated one from the Alexandria database", "space_group": "C2/m", "cell": {"a": 6.014, "b": 10.417, "c": 6.572, "beta": 107.76}, "sites": [["K", "2a", 0, 0, 0], ["K", "4g", 0, 0.3331, 0], ["Ho", "4h", 0, 0.1667, 0.5], ["Y", "2d", 0, 0.5, 0.5], ["O", "4i", 0.2264, 0, 0.6851], ["O", "8j", 0.2293, 0.3323, 0.685]]}}, "values": {"formation_energy_eV_per_atom": -3.045, "energy_above_hull_meV_per_atom": 0, "band_gap_eV": 4.54, "gap_is_direct": false, "least_direct_gap_eV": 4.66, "density_g_per_cm3": 5.52, "volume_Å3_per_atom": 15.85, "magnetic_order_without_4f_moments": "none", "dimensions_of_bonding": 3, "is_polar": false, "nearest_neighbours_Å": {"Ho–O": 2.29, "Y–O": 2.3, "K–O": 2.77}, "neighbours": {"K1": "6 O (2 at 2.77 and 4 at 2.78 Å) [KO₆ octahedron, angles 76 to 104°]", "K2": "6 O (2 at 2.77, 2 at 2.78 and 2 at 2.79 Å) [KO₆ octahedron, angles 76 to 104°]", "Ho": "6 O at 2.29 Å [HoO₆ octahedron, angles 83 to 97°]", "Y": "6 O at 2.30 Å [YO₆ octahedron, angles 83 to 97°]", "O1": "2 Ho at 2.29 Å, 1 Y at 2.30 Å and 3 K (1 at 2.77 and 2 at 2.79 Å)", "O2": "2 Ho at 2.29 Å, 1 Y at 2.30 Å and 3 K (1 at 2.77 and 2 at 2.78 Å)"}, "shortest_distances_of_other_pairs_Å": {"K–K": 3.44, "Ho–Ho": 3.44, "Ho–Y": 3.44, "K–Ho": 3.68, "K–Y": 3.68}, "lowest_mixture_of_other_formulas": [{"formula": "KHoO2", "space_group": "R-3m", "share_of_atoms": 0.667, "formation_energy_eV_per_atom": -3.06, "structure_is_from": "the Materials Project"}, {"formula": "KYO2", "space_group": "R-3m", "share_of_atoms": 0.333, "formation_energy_eV_per_atom": -3.015, "structure_is_from": "the Materials Project"}], "energy_above_that_mixture_meV_per_atom": 0}, "notes_on_the_results": {"notes": ["Through its 6 O, Ho shares edges with 3 Ho and 3 Y. Through its 6 O, Y shares edges with 6 Ho. That count leaves out K.", "The formation energy is relative to bcc K, hcp Ho (taken without spin, though weak 5d moments would lower that metal by about 20 meV per atom in r²SCAN with 4f frozen), hcp Y (ferromagnetic in r²SCAN, unlike the real metal; the moments lower that metal by about 40 meV per Y atom) and O₂ molecules.", "No moments survive from a start with parallel spins.", "The band gap is indirect, from Γ to the zone-boundary point k = (0, 1, 0). The least direct gap lies at the zone-boundary point k = (0.5, 0.5, −0.5). Here k is in the reciprocal axes of the conventional cell."]}, "run_times": {"relaxation_and_ground_state": ["The learned potential PET-OMat, first guess at the structure, which DFT may not use (12 atoms): 11 s on 4 vCPUs (AMD EPYC).", "Our DFT code, r²SCAN single point, 2 runs (12 atoms): 19 s (48 k-points, spin-polarised) and 40 s (200 k-points) on 4 vCPUs (Intel Xeon).", "Our DFT code, r²SCAN relaxation (12 atoms, 48 k-points, 5 steps): 25 s on 4 vCPUs (Intel Xeon).", "Our DFT code, r²SCAN single point with band energies (12 atoms, 48 k-points, bands at 118 k-points): 11 s on 16 vCPUs (Intel Xeon).", "Our DFT code, r²SCAN single point with band energies, 2 runs (12 atoms, 48 k-points): 15 s (bands at 27 k-points) and 29 s (bands at 63 k-points) on 4 vCPUs (Intel Xeon).", "Together these used 12 vCPU-minutes."]}}